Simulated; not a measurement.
{"formula": "Mg3AgAu2", "space_group": "P4/mmm", "property": "Mössbauer parameters", "of": {"nucleus": "197Au"}, "method": {"name": "r²SCAN", "program": "dft", "known_error": "Those of linear gold(I) were 11 to 38% too small, and those of square-planar gold(III) up to 1.9 mm/s off, most of all where the measured one is near zero."}, "notes": ["Spin–orbit coupling is left out, which can move the gradients at and beside Au. In our tests it moved some heavy elements' by next to nothing, and Bi's in Bi₂Se₃ by over half.", "The line was fitted to shifts from −1.47 to +2.45 mm/s, so one outside that range may be further off."], "structure": {"cell": {"a": 3.286, "c": 9.816}, "sites": [["Mg", "1a", 0, 0, 0], ["Mg", "2g", 0, 0, 0.3278], ["Ag", "1d", 0.5, 0.5, 0.5], ["Au", "2h", 0.5, 0.5, 0.1657]], "relaxed_in": "r²SCAN", "starting_structure": "a calculated one from the Alexandria database"}, "values": {"sites": {"Au": {"isomer_shift_mm_per_s": null, "quadrupole_splitting_mm_per_s": -0.21, "Vzz_1e21_V_per_m2": -1.99, "asymmetry": 0, "Vzz_axis": "along c"}}}, "ground_state": {"method": "r²SCAN", "program": "dft", "energy_above_hull_meV_per_atom": 11, "magnetic_order": "none"}, "notes_on_the_results": {"notes": ["The parameters are for atoms at rest. Velocities are for the γ ray of 77.3 keV. The splitting has the sign of eQVzz, for the ground level's tabulated quadrupole moment Q of +547 mb (Stone, IAEA, INDC(NDS)-0833, 2021).", "At Au the isomer shift comes out as +4.34 mm/s.", "At Au, a coarser mesh of k-points changes the quadrupole splitting by 0.03 mm/s.", "By Löwdin's projections in the DFT code, Au's d orbitals hold 9.83 electrons, and dxy + dx²−y² − (dxz + dyz)/2 − dz² is 0.00, with z along the axis of Vzz. These counts move charge from anions to cations, so they compare only between sites with like neighbours, and to about 0.03 electron. A positive imbalance makes Vzz more positive, but uneven p orbitals, which aren't counted, often outweigh it.", "The isomer shift is against a source in Pt, from the density at the nucleus by a straight line that is fitted to the measured shifts of 12 sites. It misses those by nearly a fifth of their range, so the shift isn't given as a value.", "The remaining notes are on the crystal's structure and ground state.", "The crystal lies 11 meV per atom above another structure of this formula, one from Alexandria in space group P-3m1."]}, "run_times": {"this_property": ["r²SCAN single point with electric field gradients (6 atoms, 3,888 k-points): 66 s on 4 vCPUs (Intel Xeon).", "r²SCAN single point with electric field gradients on a coarser k-mesh as a check (6 atoms, 1,800 k-points): 14 s on 4 vCPUs (Intel Xeon).", "r²SCAN single point (6 atoms, 864 k-points): 13 s on 4 vCPUs (AMD EPYC).", "Together these used 6.2 vCPU-minutes."]}}